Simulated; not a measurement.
{"reaction": "BMe → B + Me", "what": "Loss of Me from methylboron as a radical, in the gas", "ligands": {"Me": "methyl"}, "about": "Each species is calculated as one uncharged molecule in vacuum, in its lowest form found, whatever its form in a real solid, liquid or vapour. Molecules are chosen to fill series, and some have never been made.", "series": ["Loss of Me from MMe as a radical, in the gas", "Loss of X from BX as a radical, in the gas", "Loss of Me from BMeₙ as a radical, in the gas"], "method": {"program": "The DFT code, in Gaussian basis sets, with all electrons and scalar relativity (X2C).", "structures": "Shapes, conformers and spins were searched with the learned potential OrbMol-v2. The lowest few of each spin were then relaxed in PBE0-D3(BJ), which also gave the harmonic vibrations. That used x2c-TZVPPall on C and H, and the energies' basis on other atoms.", "energies": "Single points on those structures, each with a search for lower electronic states, in x2c-TZVPPall (quadruple zeta from K on) with added diffuse functions, and with no counterpoise correction. Open shells are unrestricted, and so is a singlet where that lowers it. Each species has the spin that is lowest in ωB97M-V, which is the main method. ωB97M(2) is a double hybrid.", "CCSD(T)": "On restricted Hartree–Fock orbitals, in x2c-TZVPPall, plus MP2's change on going to x2c-QZVPPall with added diffuse functions. Hf to Hg instead have cc-pwCVTZ-PP and cc-pwCVQZ-PP, with core potentials. The valence is correlated, with any shells just under it, and the rest is frozen. It isn't extrapolated to a complete basis.", "thermal_terms": "An ideal gas at 1 bar, of rigid rotors with PBE0-D3(BJ)'s unscaled harmonic vibrations. The entropy of modes under about 100 cm⁻¹ is damped by Grimme's formula. Only one conformer counts, so entropies and free energies of floppy molecules are rough. All the methods share these terms, and the spin–orbit shift.", "charges_and_bond_orders": "Intrinsic charges and spin populations come from the DFT code's own form of intrinsic atomic orbitals, and bond orders are Wiberg–Mayer indices in similar orbitals.", "spin_orbit_coupling": "Only degenerate radicals' first-order lowering is counted, from their PBE0 orbitals, or for a free atom from the DFT code's built-in PBE atom."}, "check_against_measurements": "This reaction counts as unchecked, as the check had too few cases like it. On 36 measured main-group bond enthalpies (nearly all to H, halogens or alkyls, and none of them to Ga or In), ωB97M-V is off by a mean of 10 kJ/mol (3.1%), and passes the marks that were set beforehand.", "check_of_the_search": "Of 139 random reactions that were searched again, with 2.5 times the effort and other random starts, 0 of 263 species and 2 of 32 saddles came out over 4 kJ/mol lower. The largest fall in a barrier was 41 kJ/mol (13%). The reaction enthalpies moved by a mean of 0.1 kJ/mol (0.04%). That leaves out 1 whose repeat hadn't ended.", "products_less_reactants": {"enthalpy_at_298_K_kJ_per_mol": {"ωB97M-V": 398.4, "PBE0-D3(BJ)": 385.6, "r²SCAN-D4": 368.3, "ωB97M(2)": 391.9, "CCSD(T)": 376.1}, "agreement": "The 5 values agree on its sign. They span 30 kJ/mol, or 8% of ωB97M-V's.", "its_parts_kJ_per_mol": {"ωB97M-V electronic energy": 406.1, "spin–orbit shift": -0.1, "PBE0-D3(BJ) zero-point energy": -13.2, "heating to 298 K": 5.7}, "PBE0-D3(BJ)_entropy_at_298_K_J_per_mol_K": 125, "ωB97M-V_Gibbs_energy_at_1_bar_kJ_per_mol": {"298 K": 361, "500 K": 335, "700 K": 309}, "D3(BJ)_dispersion's_part_of_PBE0's_value_kJ_per_mol": 2.7}, "the_broken_bond_in_PBE0-D3(BJ)": {"ligand": "Me", "distances_Å": {"B–C": 1.53}, "bond_order": 1.16, "relaxed_force_constant_N_per_m": 381, "ligand's_intrinsic_charge_e": -0.12, "ligand's_Bader_charge_e": -0.74, "electronic_energy_to_part_the_unrelaxed_fragments_kJ_per_mol": 424, "their_relaxation_afterwards_kJ_per_mol": {"the rest": 0, "the ligand": -32}}, "ceilings_on_the_rate": {"method": "A rough ceiling, as no path was searched: the equilibrium constant, times the rate at which the two products would rejoin if every collision of hard spheres 5 Å across did so, and at most kT/h. A barrier to rejoining, a change of spin or the need to line up makes the real rate lower, perhaps by powers of ten. It's the forward rate alone, in the high-pressure limit, so a small molecule at a reactor's pressure can be far slower, and a surface far faster. The rates aren't checked against measurements, and an error of 10 kJ/mol changes one 8-fold at 300 °C. The methods share their entropies, whose error can be tenfold too, and isn't in the spread.", "200 °C": {"log10_of_the_rate_per_s": {"ωB97M-V": -27.2, "PBE0-D3(BJ)": -25.8, "r²SCAN-D4": -23.9, "ωB97M(2)": -26.5, "CCSD(T)": -24.8}, "spread_across_methods_in_powers_of_ten": 3.3, "in_ωB97M-V": {"set_by": "the products' parting", "ΔH_kJ_per_mol": 400, "log10_of_the_prefactor_of_exp(−ΔH/RT)_per_s": 16.9}}, "300 °C": {"log10_of_the_rate_per_s": {"ωB97M-V": -19.6, "PBE0-D3(BJ)": -18.4, "r²SCAN-D4": -16.8, "ωB97M(2)": -19.0, "CCSD(T)": -17.5}, "spread_across_methods_in_powers_of_ten": 2.7, "in_ωB97M-V": {"set_by": "the products' parting", "ΔH_kJ_per_mol": 401, "log10_of_the_prefactor_of_exp(−ΔH/RT)_per_s": 17.0}}, "400 °C": {"log10_of_the_rate_per_s": {"ωB97M-V": -14.2, "PBE0-D3(BJ)": -13.2, "r²SCAN-D4": -11.8, "ωB97M(2)": -13.7, "CCSD(T)": -12.4}, "spread_across_methods_in_powers_of_ten": 2.3, "in_ωB97M-V": {"set_by": "the products' parting", "ΔH_kJ_per_mol": 401, "log10_of_the_prefactor_of_exp(−ΔH/RT)_per_s": 16.9}}}, "species": [{"species": "BMe", "name": "methylboron", "formula": "CH3B", "spin": "singlet", "spins_tried": ["singlet", "triplet"], "starts_relaxed": {"by the learned potential": 22, "by DFT, until clearly higher": 6}, "in_PBE0-D3(BJ)": {"bonds_to_the_centre": [{"ligand": "Me", "count": 1, "distances_Å": {"B–C": 1.53}, "bond_order": 1.16, "relaxed_force_constant_N_per_m": 381, "ligand's_intrinsic_charge_e": -0.12}], "centre's_charge_e": {"intrinsic": 0.11, "Bader": 0.74}, "dipole_moment_D": 2.92, "highest_filled_level_eV": -6.15, "orbital_gap_eV": 4.74, "zero_point_energy_kJ_per_mol": 91.4, "entropy_at_298_K_J_per_mol_K": 223, "strongest_harmonic_infrared_bands_[cm⁻¹,km/mol]": [[530, 35], [962, 35], [1289, 167], [1386, 48], [3006, 9]], "atoms_Å": "B 0.000 0.000 0.000; C -0.440 0.892 -1.163; H -1.422 1.332 -0.949; H -0.507 0.302 -2.085; H 0.287 1.701 -1.311"}}, {"species": "B", "name": "boron atom", "formula": "B", "spin": "doublet", "⟨S²⟩_in_ωB97M-V": 0.751, "spins_tried": ["doublet", "quartet"], "in_PBE0-D3(BJ)": {"centre's_intrinsic_spin_population": 1.0, "dipole_moment_D": 0.0, "highest_filled_level_eV": -5.36, "orbital_gap_eV": 2.91, "zero_point_energy_kJ_per_mol": 0.0, "entropy_at_298_K_J_per_mol_K": 153, "atoms_Å": "B 0.000 0.000 0.000"}}, {"species": "Me", "name": "methyl radical", "formula": "CH3", "smiles": "[CH3]", "spin": "doublet", "⟨S²⟩_in_ωB97M-V": 0.753}], "run_times": ["search over shapes, conformers and spins, with the learned potential OrbMol-v2, 2 runs (4 to 5 atoms): 14 to 15 s each on 4 vCPUs (AMD EPYC).", "PBE0-D3(BJ) relaxations and vibrations, in the DFT code, 3 runs (1 to 5 atoms): 5 to 35 s each on 4 vCPUs (AMD EPYC, Intel Xeon).", "single points in four functionals, with PBE0's charges and bond orders, in the DFT code, 3 runs (1 to 5 atoms): 4 to 36 s each on 4 vCPUs (AMD EPYC).", "CCSD(T) in a triple-zeta basis, and MP2 in a quadruple-zeta one, in the DFT code, 3 runs (1 to 5 atoms): 4 to 6 s each on 4 vCPUs (AMD EPYC).", "PBE0-D3(BJ) single points of the two unrelaxed fragments, in the DFT code (1 atoms): 4 s on 4 vCPUs (AMD EPYC)."]}